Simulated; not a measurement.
{"formula": "RbIn3Br4", "space_group": "Cmmm", "property": "refractive index and optical absorption", "method": {"name": "r²SCAN+rVV10 by independent particles, moved to HSE06's gap, without excitons, local fields, phonons or spin–orbit coupling", "program": "dft", "known_error": "In our tests on 54 crystals with direct gaps over 1.2 eV, it missed the refractive index measured below the gap by 3% on average, while Abbe numbers were about a quarter too high, and absorption near the edge was often only half the measured."}, "notes": ["The onsets share the error of HSE06's gap. In our tests on 31 oxides and halides of Zn, Cd, Ga, In, Ge, Sn or Sb, HSE06's gap was nearly always narrower than the measured one, by 0.55 eV on average.", "The remaining notes are on the crystal's structure and ground state.", "The gap of a halide in r²SCAN+rVV10 is typically 25 to 35% too narrow, by our tests."], "caution": "Some of these results are doubtful; see the notes after them.", "values": {"refractive_index_at_long_wavelengths": 2.2, "electronic_permittivity": 4.82, "refractive_index_at_589_nm": 2.47, "refractive_index_at_589_nm_by_polarisation": {"along a": 2.49, "along b": 2.42, "along c": 2.49}, "birefringence_at_long_wavelengths": 0.003, "birefringence_at_589_nm": 0.077, "abbe_number": null, "onset_of_direct_absorption_at_1_per_μm_eV": 2.1, "onset_above_band_gap_eV": 0.06, "onset_of_direct_absorption_at_10_per_μm_eV": 3.06, "direct_absorption_at_589_nm_per_μm": 1.0, "efficiency_of_an_ideal_solar_cell_0.5_μm_thick_by_direct_absorption_percent": 19.2}, "structure": {"cell": {"a": 9.369, "b": 13.258, "c": 4.695}, "sites": [["Rb", "2a", 0, 0, 0], ["In", "2b", 0.5, 0, 0], ["In", "4f", 0.25, 0.25, 0.5], ["Br", "4h", 0.2552, 0, 0.5], ["Br", "4i", 0, 0.2522, 0]], "relaxed_in": "r²SCAN+rVV10", "starting_structure": "a calculated one from the Alexandria database"}, "ground_state": {"method": "r²SCAN+rVV10", "program": "dft", "energy_above_hull_meV_per_atom": 72, "magnetic_order": "none"}, "notes_on_the_results": {"notes": ["Every transition is moved up by 0.41 eV, which makes the least direct gap 2.05 eV, as in HSE06. That is also its band gap.", "The transition across r²SCAN+rVV10's least direct gap, at Γ, is allowed: its Kane energy 2|p|²/m is 1.64 eV, as a mean over polarisations (4.9 along a, 0.00 along b and 0.00 along c).", "Some polarisation reaches 1 per μm at 2.08 eV, and at 2.43 eV all of them do, a spread of 0.35 eV. By axis, it is first reached at 2.08 eV along a, 2.43 eV along b and 2.08 eV along c.", "Up to 9 eV, the mean ε₂, smoothed by 0.1 eV, has peaks of 10 at 5.5 eV and 5.4 at 7.3 eV.", "Light of 589 nm lies above the direct gap, so the index there is the real part of a complex one, which we haven't tested and which can change fast with the wavelength. The mean index rises by 0.1809 from 656 to 486 nm, for an Abbe number of 8.1, which doesn't count, since the crystal absorbs at or near those wavelengths.", "Sunlight (AM1.5G) offers 13.6 mA/cm² above the band gap of 2.05 eV, of which a film 500 nm thick on a mirror, with no reflection at its front, absorbs 12.0. With only the radiative loss of a perfect absorber with that gap, a film's efficiency would be 19.2%."]}, "run_times": {"this_property": ["HSE06 single point with band energies (8 atoms, 45 k-points, bands at 4 k-points): 15 s on 16 vCPUs (Intel Xeon).", "r²SCAN+rVV10 single point with independent-particle optics (8 atoms, 54 k-points, 88 bands, k·p interpolation between the k-points): 1.7 min on 4 vCPUs (Intel Xeon).", "r²SCAN+rVV10 single point with independent-particle optics (8 atoms, 54 k-points, 1 k-point for the optics, 18 empty bands): 27 s on 4 vCPUs (Intel Xeon).", "Together these used 13 vCPU-minutes."]}}